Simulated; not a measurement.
{"series": "hfac* → CF2C(O)CHC(CF3)O* + F* (hfac is hexafluoroacetylacetonate, C5HO2F6), on the clean faces of conductors", "what_changes": "the face", "about": "These values are gathered from the members' own records, and the series may have further members that aren't given here. A pair of members is compared in the methods that have both. The methods disagree on it if two put it in opposite orders, each by more than any stated margin, and it's otherwise too close to tell if one is within that margin. Signs are counted likewise. A percentage is null where the mean size is within the margin. Agreement between methods doesn't show that they're right.", "quantities": [{"quantity": "the reaction's energy, in eV", "methods_and_checks": ["Plane-wave PAW DFT. rev-vdW-DF2 made the structures and vibrations, from starts that learned potentials proposed, and r²SCAN+rVV10, optB88-vdW and RPBE are single points on those structures. optB88-vdW is close kin to rev-vdW-DF2, so their agreement shows little, and RPBE has no dispersion, so it binds large fragments too weakly. A star marks what is adsorbed. Each fragment is alone in its cell on a clean face, where a film that grows is crowded and rough. Energies are electronic, with no zero-point energy unless they say so. Against 9 binding energies of H, O and small molecules on Ru, Rh and Ir, derived from measurements, the mean absolute error was 0.33 eV (29% of the mean size) in rev-vdW-DF2, 0.49 (43%) in r²SCAN+rVV10, 0.33 (29%) in optB88-vdW and 0.29 (25%) in RPBE. In rev-vdW-DF2, all of them were too strong. RPBE's error is mostly that of NH₃ and two alkanes, which it binds too weakly or not at all. In rev-vdW-DF2, 7 differences between them of over 0.2 eV (0.61 on average) were 25% off, and 100% had the right sign. So rev-vdW-DF2 missed our pass mark (0.2 eV and 25%, with differences under 50% off and 85% right in sign). Trends between faces are barely tested. No measured case had a halogen, a precursor or a large ligand, or was on Mo or a compound."], "members": [{"member": "Cu(111)", "rev-vdW-DF2": 0.14, "r²SCAN+rVV10": -0.16, "optB88-vdW": 0.12, "RPBE": 0.69}, {"member": "Ru(0001)", "rev-vdW-DF2": -0.45, "r²SCAN+rVV10": -0.53, "optB88-vdW": -0.52, "RPBE": -0.45}, {"member": "η₂-CuAl(001)", "rev-vdW-DF2": -1.87, "r²SCAN+rVV10": -1.89, "optB88-vdW": -1.96, "RPBE": -2.03}, {"member": "θ-CuAl₂(001)", "note": "hfac* moves an atom of the slab by 0.89 Å, so it doesn't simply lie on the face as that was cut.", "rev-vdW-DF2": -1.74, "r²SCAN+rVV10": -1.78, "optB88-vdW": -1.8, "RPBE": -1.77}, {"member": "θ-CuAl₂(101)", "note": "hfac* moves an atom of the slab by 0.81 Å, so it doesn't simply lie on the face as that was cut.", "rev-vdW-DF2": -1.23, "r²SCAN+rVV10": -1.19, "optB88-vdW": -1.32, "RPBE": -1.88}], "agreement": {"margin": 0.05, "all methods but RPBE": {"on_each_member's_sign": {"agree": 4, "disagree": 1}, "on_each_pair's_order": {"agree": 10, "disagree": 0}}, "all methods": {"on_each_member's_sign": {"agree": 4, "disagree": 1}, "on_each_pair's_order": {"agree": 9, "disagree": 1}}, "r²SCAN+rVV10 against rev-vdW-DF2": {"on_each_member's_sign": {"agree": 4, "disagree": 1}, "on_each_pair's_order": {"agree": 10, "disagree": 0}, "mean_difference": -0.08, "mean_absolute_difference_as_percent_of_the_mean_size": 8.8, "mean_absolute_difference_in_changes_between_members_as_percent_of_their_mean_size": 13.9}, "optB88-vdW against rev-vdW-DF2": {"on_each_member's_sign": {"agree": 5, "disagree": 0}, "on_each_pair's_order": {"agree": 10, "disagree": 0}, "mean_difference": -0.066, "mean_absolute_difference_as_percent_of_the_mean_size": 6.1, "mean_absolute_difference_in_changes_between_members_as_percent_of_their_mean_size": 3.2}, "RPBE against rev-vdW-DF2": {"on_each_member's_sign": {"agree": 5, "disagree": 0}, "on_each_pair's_order": {"agree": 9, "disagree": 1}, "mean_difference": -0.058, "mean_absolute_difference_as_percent_of_the_mean_size": 25.6, "mean_absolute_difference_in_changes_between_members_as_percent_of_their_mean_size": 48.2}}}, {"quantity": "the barrier, as the rise from the reactants to the highest of them, the top and the products, in eV", "methods_and_checks": ["Plane-wave PAW DFT. rev-vdW-DF2 made the structures and vibrations, from starts that learned potentials proposed, and r²SCAN+rVV10, optB88-vdW and RPBE are single points on those structures. optB88-vdW is close kin to rev-vdW-DF2, so their agreement shows little, and RPBE has no dispersion, so it binds large fragments too weakly. A star marks what is adsorbed. Each fragment is alone in its cell on a clean face, where a film that grows is crowded and rough. Energies are electronic, with no zero-point energy unless they say so. Against 15 barriers of small molecules on Ru, Rh, Ir and NiAl, derived from measurements (three are those of functionals that match molecular beams, one of them RPBE), the mean absolute error was 0.41 eV (46% of the mean size) in rev-vdW-DF2, 0.50 (55%) in r²SCAN+rVV10, 0.35 (39%) in optB88-vdW and 0.16 (18%) in RPBE. On average rev-vdW-DF2 put the 7 from the gas 0.56 eV (77%) too low, the 5 splittings on the surface 0.29 eV (31%) too low and the 3 recombinations 0.28 eV (22%) too high. In rev-vdW-DF2, 29 differences between them of over 0.2 eV (0.87 on average) were 58% off, and 86% had the right sign. So rev-vdW-DF2 missed our pass mark (0.2 eV and 25%, with differences under 50% off and 85% right in sign). RPBE met it. Trends between faces are barely tested. No measured case had a halogen, a precursor or a large ligand, or was on Mo or a silicide."], "members": [{"member": "Cu(111)", "rev-vdW-DF2": 0.92, "r²SCAN+rVV10": 0.85, "optB88-vdW": 0.87, "RPBE": 1.33}, {"member": "Ru(0001)", "rev-vdW-DF2": 0.68, "r²SCAN+rVV10": 0.77, "optB88-vdW": 0.65, "RPBE": 0.76}, {"member": "η₂-CuAl(001)", "rev-vdW-DF2": 0.01, "r²SCAN+rVV10": 0.0, "optB88-vdW": 0.0, "RPBE": 0.06}, {"member": "θ-CuAl₂(001)", "note": "hfac* moves an atom of the slab by 0.89 Å, so it doesn't simply lie on the face as that was cut.", "rev-vdW-DF2": 0.4, "r²SCAN+rVV10": 0.28, "optB88-vdW": 0.46, "RPBE": 0.38}, {"member": "θ-CuAl₂(101)", "note": "hfac* moves an atom of the slab by 0.81 Å, so it doesn't simply lie on the face as that was cut. The top moves an atom of the slab by 0.81 Å, so it doesn't simply lie on the face as that was cut.", "rev-vdW-DF2": 0.25, "r²SCAN+rVV10": 0.29, "optB88-vdW": 0.21, "RPBE": 0.27}], "agreement": {"margin": 0.05, "all methods but RPBE": {"on_each_member's_sign": {"agree": 4, "disagree": 0, "too_close_to_tell": 1}, "on_each_pair's_order": {"agree": 9, "disagree": 0, "too_close_to_tell": 1}}, "all methods": {"on_each_member's_sign": {"agree": 4, "disagree": 0, "too_close_to_tell": 1}, "on_each_pair's_order": {"agree": 9, "disagree": 0, "too_close_to_tell": 1}}, "r²SCAN+rVV10 against rev-vdW-DF2": {"on_each_member's_sign": {"agree": 4, "disagree": 0, "too_close_to_tell": 1}, "on_each_pair's_order": {"agree": 9, "disagree": 0, "too_close_to_tell": 1}, "mean_difference": -0.014, "mean_absolute_difference_as_percent_of_the_mean_size": 14.6, "mean_absolute_difference_in_changes_between_members_as_percent_of_their_mean_size": 23.6}, "optB88-vdW against rev-vdW-DF2": {"on_each_member's_sign": {"agree": 4, "disagree": 0, "too_close_to_tell": 1}, "on_each_pair's_order": {"agree": 10, "disagree": 0}, "mean_difference": -0.014, "mean_absolute_difference_as_percent_of_the_mean_size": 8.4, "mean_absolute_difference_in_changes_between_members_as_percent_of_their_mean_size": 11.1}, "RPBE against rev-vdW-DF2": {"on_each_member's_sign": {"agree": 4, "disagree": 0, "too_close_to_tell": 1}, "on_each_pair's_order": {"agree": 10, "disagree": 0}, "mean_difference": 0.108, "mean_absolute_difference_as_percent_of_the_mean_size": 25.7, "mean_absolute_difference_in_changes_between_members_as_percent_of_their_mean_size": 40.9}}}]}